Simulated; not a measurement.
{"series": "Al on C's site in different crystals", "what_changes": "the host, in order of its band gap", "about": "These values are gathered from the members' own records, and the series may have further members that aren't given here. A pair of members is compared in the methods that have both. The methods disagree on it if two put it in opposite orders, each by more than any stated margin, and it's otherwise too close to tell if one is within that margin. Signs are counted likewise. A percentage is null where the mean size is within the margin. Agreement between methods doesn't show that they're right.", "quantities": [{"quantity": "the donor level, at which it stops being positive, in eV below the conduction-band bottom", "methods_and_checks": ["Each member is one guest atom in a supercell at one k-point, corrected for the cell's size, and usually by a larger cell in r²SCAN, which in narrow gaps has four. With VASP its structures were searched for in PBEsol and relaxed in r²SCAN, with rVV10 where that is named. The hybrids HSE06 and DD-RSH-CAM, in our DFT code, start mainly from those and from each other's, and r²SCAN's levels are set against HSE06's band edges, so the three aren't independent. Spin–orbit coupling is left out. Where an element has several sites, members may be on different ones. A value that isn't settled is left out, and the members' own records have further doubts. On 104 measured levels r²SCAN was 14% of the gap off on average, which passed our mark. It missed on 3d metals on a site and in Ge. On 105 measured levels HSE06 was 13% of the gap off on average, which passed our mark. It missed on 3d metals on a site, on interstitials and in Ge. On 98 measured levels DD-RSH-CAM was 16% of the gap off on average, which passed our mark. It missed on 3d metals on a site, on interstitials, in Ge, on single acceptors, on interstitial hydrogen and on 3d metals. The tests of the method as it's run here weren't blind: the calculation, and our rules for which values count, were refined after results on those cases had been seen, though nothing was fitted to them. In earlier blind tests against measurement, all three passed our mark on hydrogen and missed it on single donors, and r²SCAN passed it on 3d metals and missed it on single acceptors. A level in the gap is never negative, so the tally of signs says nothing here."], "members": [{"member": "SiC (F-43m)", "r²SCAN": 0.74, "HSE06": 0.9, "DD-RSH-CAM": 0.96}, {"member": "C (Fd-3m)", "r²SCAN": 4.85, "HSE06": 5.13, "DD-RSH-CAM": 5.21}, {"member": "Si2CN4 (Aea2)", "note": "It is (+3/0) in HSE06.", "r²SCAN": 4.44, "HSE06": 4.46, "DD-RSH-CAM": 5.03}], "agreement": {"margin": 0.05, "all methods": {"on_each_member's_sign": {"agree": 3, "disagree": 0}, "on_each_pair's_order": {"agree": 3, "disagree": 0}}, "HSE06 against r²SCAN": {"on_each_member's_sign": {"agree": 3, "disagree": 0}, "on_each_pair's_order": {"agree": 3, "disagree": 0}, "mean_difference": 0.153, "mean_absolute_difference_as_percent_of_the_mean_size": 4.6, "mean_absolute_difference_in_changes_between_members_as_percent_of_their_mean_size": 6.3}, "DD-RSH-CAM against r²SCAN": {"on_each_member's_sign": {"agree": 3, "disagree": 0}, "on_each_pair's_order": {"agree": 3, "disagree": 0}, "mean_difference": 0.39, "mean_absolute_difference_as_percent_of_the_mean_size": 11.7, "mean_absolute_difference_in_changes_between_members_as_percent_of_their_mean_size": 9.0}}}, {"quantity": "the acceptor level, at which it turns negative, in eV above the valence-band top", "methods_and_checks": ["Each member is one guest atom in a supercell at one k-point, corrected for the cell's size, and usually by a larger cell in r²SCAN, which in narrow gaps has four. With VASP its structures were searched for in PBEsol and relaxed in r²SCAN, with rVV10 where that is named. The hybrids HSE06 and DD-RSH-CAM, in our DFT code, start mainly from those and from each other's, and r²SCAN's levels are set against HSE06's band edges, so the three aren't independent. Spin–orbit coupling is left out. Where an element has several sites, members may be on different ones. A value that isn't settled is left out, and the members' own records have further doubts. On 104 measured levels r²SCAN was 14% of the gap off on average, which passed our mark. It missed on 3d metals on a site and in Ge. On 105 measured levels HSE06 was 13% of the gap off on average, which passed our mark. It missed on 3d metals on a site, on interstitials and in Ge. On 98 measured levels DD-RSH-CAM was 16% of the gap off on average, which passed our mark. It missed on 3d metals on a site, on interstitials, in Ge, on single acceptors, on interstitial hydrogen and on 3d metals. The tests of the method as it's run here weren't blind: the calculation, and our rules for which values count, were refined after results on those cases had been seen, though nothing was fitted to them. In earlier blind tests against measurement, all three passed our mark on hydrogen and missed it on single donors, and r²SCAN passed it on 3d metals and missed it on single acceptors. A level in the gap is never negative, so the tally of signs says nothing here."], "members": [{"member": "SiC (F-43m)", "r²SCAN": 1.96, "HSE06": 1.79, "DD-RSH-CAM": 1.94}, {"member": "C (Fd-3m)", "r²SCAN": 1.23, "HSE06": 0.93, "DD-RSH-CAM": 1.11}, {"member": "Si2CN4 (Aea2)", "r²SCAN": 2.37, "HSE06": 2.15, "DD-RSH-CAM": 3.14}], "agreement": {"margin": 0.05, "all methods": {"on_each_member's_sign": {"agree": 3, "disagree": 0}, "on_each_pair's_order": {"agree": 3, "disagree": 0}}, "HSE06 against r²SCAN": {"on_each_member's_sign": {"agree": 3, "disagree": 0}, "on_each_pair's_order": {"agree": 3, "disagree": 0}, "mean_difference": -0.23, "mean_absolute_difference_as_percent_of_the_mean_size": 12.4, "mean_absolute_difference_in_changes_between_members_as_percent_of_their_mean_size": 11.4}, "DD-RSH-CAM against r²SCAN": {"on_each_member's_sign": {"agree": 3, "disagree": 0}, "on_each_pair's_order": {"agree": 3, "disagree": 0}, "mean_difference": 0.21, "mean_absolute_difference_as_percent_of_the_mean_size": 16.4, "mean_absolute_difference_in_changes_between_members_as_percent_of_their_mean_size": 78.1}}}, {"quantity": "formation energy from the elements at 0 K, with the Fermi level in mid-gap, in eV", "methods_and_checks": ["The guest comes from its element at 0 K, and any atom that it replaces returns to its own, so no compound limits their chemical potentials. The Fermi level is in the middle of HSE06's gap, and each method has its own lowest charge there. The elements have r²SCAN's structures and magnetic orders in each method, but for weak moments and moves worth under 0.05 eV, and any change that r²SCAN found in a larger supercell is added in each. Unless it's noted otherwise, the r²SCAN and rev-vdW-DF2 values are VASP's, shifted by our DFT code's difference from it on single points in r²SCAN. The HSE06 value comes from the same code and supercells as its levels, with no dispersion forces. The rev-vdW-DF2 value comes from single points in VASP on r²SCAN's structures and spins, at each charge within 0.5 eV of the lowest in r²SCAN. HSE06's and rev-vdW-DF2's formation energies haven't been checked against measurements."], "members": [{"member": "SiC (F-43m)", "r²SCAN": 7.48, "HSE06": 7.47, "rev-vdW-DF2": 7.16}, {"member": "C (Fd-3m)", "r²SCAN": 6.42, "HSE06": 6.38, "rev-vdW-DF2": 6.43}, {"member": "Si2CN4 (Aea2)", "r²SCAN": 1.76, "HSE06": 1.97, "rev-vdW-DF2": 1.62}], "agreement": {"margin": 0.1, "all methods": {"on_each_member's_sign": {"agree": 3, "disagree": 0}, "on_each_pair's_order": {"agree": 3, "disagree": 0}}, "HSE06 against r²SCAN": {"on_each_member's_sign": {"agree": 3, "disagree": 0}, "on_each_pair's_order": {"agree": 3, "disagree": 0}, "mean_difference": 0.0533, "mean_absolute_difference_as_percent_of_the_mean_size": 1.7, "mean_absolute_difference_in_changes_between_members_as_percent_of_their_mean_size": 4.4}, "rev-vdW-DF2 against r²SCAN": {"on_each_member's_sign": {"agree": 3, "disagree": 0}, "on_each_pair's_order": {"agree": 3, "disagree": 0}, "mean_difference": -0.15, "mean_absolute_difference_as_percent_of_the_mean_size": 3.0, "mean_absolute_difference_in_changes_between_members_as_percent_of_their_mean_size": 5.8}}}]}